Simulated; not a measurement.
{"formula": "BiCoSbO6", "space_group": "P4_2nm", "property": "relaxed structure and formation energy", "method": {"name": "r²SCAN+U (U = 2.3 eV on Co)", "program": "dft", "known_error": "On oxides and halides with a U in our tests, it missed measured formation enthalpies by 0.03 eV per atom and volumes by 1% on average. Its competing phases and elements may have used any of our builds. Put on one zero, their energies agreed within 0.13 meV per atom in nine of ten, but about one magnetic run in fifty ended in another state."}, "notes": ["A learned potential took the relaxation's first steps, and DFT finished it. No distortion of lower symmetry was looked for, except any that an order of spins or orbitals brings, so the crystal may be unstable against one.", "The values with spin–orbit coupling rest on a further run, with no atom moved and the spins started along c. All the others leave it out. In our tests on four compounds of Pb, formation energies lay 0.12 eV per atom below measured enthalpies on average without the coupling, and 0.03 below with it.", "The hull is built from a list of measured and predicted phases of these elements, in the same method. Most of those were relaxed by a learned potential and then loosely by DFT, which in a few left the potential's cell as it was.", "The energies of the metals with a U, and of O₂, F₂ and Cl₂, each have a shift that is fitted to measured formation enthalpies.", "A label such as O1 counts that element's sites, in the structure's order.", "Our list of phases has no other structure of this formula, so none was compared.", "r²SCAN+U can choose the wrong magnetic order, or give one to a crystal that really has none."], "caution": "Some of these results are doubtful; see the notes after them.", "structure": {"cell": {"a": 4.753, "c": 9.578}, "sites": [["Bi", "2a", 0, 0, 0], ["Co", "2a", 0, 0, 0.3316], ["Sb", "2a", 0, 0, 0.6655], ["O", "4c", 0.1871, 0.1871, 0.5051], ["O", "4c", 0.1942, 0.1942, 0.8245], ["O", "4c", 0.2027, 0.2027, 0.1675]], "relaxed_in": "r²SCAN+U (U = 2.3 eV on Co)", "before_relaxation": {"source": "a calculated one from the Alexandria database", "space_group": "P4_2nm", "cell": {"a": 4.821, "c": 9.694}, "sites": [["Bi", "2a", 0, 0, 0], ["Co", "2a", 0, 0, 0.3312], ["Sb", "2a", 0, 0, 0.6655], ["O", "4c", 0.1839, 0.1839, 0.503], ["O", "4c", 0.1963, 0.1963, 0.8233], ["O", "4c", 0.202, 0.202, 0.1706]]}}, "values": {"formation_energy_eV_per_atom": -1.36, "energy_above_hull_meV_per_atom": 55, "band_gap_eV": 0.0, "states_at_fermi_level_per_eV_per_atom": 0.02, "unenhanced_sommerfeld_coefficient_mJ_per_K2_per_mol_of_atoms": 0.06, "density_g_per_cm3": 7.45, "volume_Å3_per_atom": 12.02, "magnetic_order": "antiferromagnetic", "kind_of_order_is_decided_in_this_method": true, "net_moment_μB_per_formula_unit": 0.0, "formation_energy_with_spin_orbit_eV_per_atom": -1.303, "band_gap_with_spin_orbit_eV": 0.0, "states_at_fermi_level_with_spin_orbit_per_eV_per_atom": 0.016, "dimensions_of_bonding": 3, "is_polar": true, "nearest_neighbours_Å": {"Sb–O": 1.99, "Co–O": 2.06, "Bi–O": 2.1}, "neighbours": {"Bi": "6 O (4 at 2.10 and 2 at 2.13 Å) [BiO₆ octahedron, angles 76 to 102°]", "Co": "6 O (2 at 2.06 and 4 at 2.08 Å) [CoO₆ octahedron, angles 74 to 102°]", "Sb": "6 O (2 at 1.99, 2 at 2.00 and 2 at 2.01 Å) [SbO₆ octahedron, angles 79 to 100°]", "O1": "1 Sb at 1.99 Å, 1 Co at 2.08 Å and 1 Bi at 2.10 Å", "O2": "1 Sb at 2.01 Å, 1 Co at 2.06 Å and 1 Bi at 2.13 Å", "O3": "1 Sb at 2.00 Å, 1 Co at 2.08 Å and 1 Bi at 2.10 Å"}, "shortest_distances_of_other_pairs_Å": {"Bi–Co": 3.18, "Co–Sb": 3.2, "Bi–Sb": 3.2}, "lowest_mixture_of_other_formulas": [{"formula": "BiSbO4", "space_group": "C2/c", "share_of_atoms": 0.667, "formation_energy_eV_per_atom": -1.614, "structure_is_from": "the Materials Project"}, {"formula": "Co3O4", "space_group": "Fd-3m", "share_of_atoms": 0.259, "formation_energy_eV_per_atom": -1.309, "structure_is_from": "the Materials Project"}, {"formula": "O2", "share_of_atoms": 0.074}], "energy_above_that_mixture_meV_per_atom": 55}, "notes_on_the_results": {"notes": ["The states at the Fermi level are averaged over about 0.1 eV. Its bands overlap so little that this average may be what gives it most of them, so they and the Sommerfeld coefficient are only rough.", "Through its 6 O, Bi shares edges with 1 Co and 1 Sb, and corners with 4 Co and 4 Sb. Through its 6 O, Co shares edges with 1 Bi and 1 Sb, and corners with 4 Bi and 4 Sb. Through its 6 O, Sb shares edges with 1 Bi and 1 Co, and corners with 4 Bi and 4 Co.", "The formation energy is relative to rhombohedral Bi, Co's fitted energy, rhombohedral Sb and O₂'s fitted energy.", "Occupations of the d shells' natural orbitals, out of 1 for each spin, with U = 2.3 eV on Co: Co, majority 1.00, 0.99 × 3, 0.98 and minority 0.98, 0.97, 0.12 × 2, 0.04.", "The electrons with a U may settle in several states, and this is the lowest that a search found in this cell.", "Any gap is under 0.05 eV, as the valence and conduction bands touch or nearly do. They are at most 0.01 eV apart.", "With spin–orbit coupling any gap is at most 0.02 eV.", "The crystal comes out as a metal with its U, which suits insulators: a U favours moments, and an order of charges or orbitals that would open a gap can be missed."]}, "run_times": {"relaxation_and_ground_state": ["The learned potential PET-OMat, first guess at the structure, which DFT may not use (18 atoms): 9 s on 4 vCPUs (AMD EPYC).", "r²SCAN+U single point, 9 runs: from 23 s (18 atoms, 75 k-points, spin-polarised) to 42 s (18 atoms, 432 k-points) on 4 vCPUs (AMD EPYC), summing to 4.6 min.", "r²SCAN+U single point, 9 runs (spin-polarised): from 17 s (18 atoms, 128 k-points, light settings) to 1.8 min (36 atoms, 216 k-points) on 16 vCPUs (AMD EPYC), summing to 5.9 min.", "r²SCAN+U search for the lowest filling of the orbitals, 2 runs (spin-polarised, light settings): 31 s (36 atoms, 12 k-points) and 68 s (18 atoms, 18 k-points) on 4 vCPUs (AMD EPYC).", "r²SCAN+U relaxation, 2 runs (18 atoms, 192 k-points, 7 steps): 24 s and 32 s (spin-polarised) on 16 vCPUs (AMD EPYC).", "r²SCAN+U single point with band energies, 2 runs (36 atoms, 216 k-points, spin-polarised): 1.9 min (bands at 20 k-points) and 5.0 min (bands at 190 k-points) on 16 vCPUs (AMD EPYC).", "r²SCAN+U single point with density of states (36 atoms, 54 k-points, 432-point k-mesh for the density of states, spin-polarised): 3.7 min on 16 vCPUs (AMD EPYC).", "r²SCAN+U+SOC single point with density of states (36 atoms, 54 k-points, 432-point k-mesh for the density of states): 30 min on 16 vCPUs (AMD EPYC).", "r²SCAN+U+SOC single point with band energies (36 atoms, 54 k-points, bands at 15 k-points): 10 min on 16 vCPUs (AMD EPYC).", "Together these used 16 vCPU-hours."]}}